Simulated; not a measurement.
{"formula": "Cs2MgSe2", "space_group": "Ibam", "property": "effective masses", "method": {"name": "r²SCAN+rVV10 without spin–orbit coupling or phonons, as the bare bands' conductivity masses, averaged over each edge's carriers at 300 K", "program": "The DFT code and BoltzTraP2 26.3.1", "known_error": "In our tests against HSE06 with spin–orbit coupling, r²SCAN's mean masses were 8% off for the electrons of 12 semiconductors and 13% off for the holes of nine, which were mostly too light."}, "notes": ["A carrier's mass is the harmonic mean over directions.", "The distance to the next band is the least at one k-point, among the states within 0.1 eV of the edge.", "Coordinates of k are in the reciprocal axes of the conventional cell.", "The remaining notes are on the crystal's structure and ground state.", "The gap in r²SCAN+rVV10 is typically 20 to 30% too narrow, by our tests."], "values": {"electron_mass_mₑ": 0.28, "electron_masses_by_direction_mₑ": {"along c": 0.27, "along a": 0.28, "along b": 0.3}, "electron_density_of_states_mass_mₑ": 0.28, "effective_density_of_conduction_states_at_300_K_per_cm3": 3.6e+18, "conduction_bottom_at": "Γ", "distance_to_the_next_conduction_band_eV": 1.07, "hole_mass_mₑ": 1.6, "hole_masses_by_direction_mₑ": {"along b": 1.2, "along c": 1.3, "along a": 2.8}, "hole_density_of_states_mass_mₑ": 1.5, "effective_density_of_valence_states_at_300_K_per_cm3": 4.7e+19, "valence_top_at": "zone-boundary point k = (0, 1, 0)", "distance_to_the_next_valence_band_eV": 0.22}, "structure": {"cell": {"a": 7.577, "b": 14.327, "c": 6.742}, "sites": [["Cs", "8j", 0.1575, 0.3505, 0], ["Mg", "4a", 0, 0, 0.25], ["Se", "8j", 0.1822, 0.0981, 0]], "relaxed_in": "r²SCAN+rVV10", "starting_structure": "a calculated one, made by putting other elements into a structure from the Materials Project or the Crystallography Open Database and relaxing it with the learned potential PET-OMat"}, "ground_state": {"method": "r²SCAN+rVV10", "program": "dft", "energy_above_hull_meV_per_atom": 0, "magnetic_order": "none"}, "run_times": {"this_property": ["r²SCAN+rVV10 single point with band energies (10 atoms, 32 k-points, bands at 32 k-points): 16 s on 4 vCPUs (Intel Xeon).", "r²SCAN+rVV10 single point with band energies, 5 runs (10 atoms, 32 k-points): from 9 s (bands at 68 k-points) to 28 s (bands at 320 k-points) on 16 vCPUs (Intel Xeon), summing to 90 s.", "BoltzTraP2, band interpolation and Boltzmann transport (10 atoms, 5 bands, 340 irreducible k-points): 8 s on 4 vCPUs (AMD EPYC).", "Together these used 26 vCPU-minutes."]}}